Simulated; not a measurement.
{"formula": "Ca3Al2As4", "space_group": "C2/c", "property": "band gap under pressure", "method": {"name": "r²SCAN, from cells of slightly less and more volume with the shape and atoms relaxed, at 0 K", "program": "dft", "known_error": "In our tests of r²SCAN on nine mostly stiff crystals without moments, the gap's dE/d ln V was on average 1.0 eV from the measured one and its dE/dP 7 meV per GPa, though a soft crystal's error per GPa can be many times that."}, "notes": ["The remaining notes are on the crystal's structure and ground state.", "The gap in r²SCAN is typically 20 to 30% too narrow, by our tests."], "values": {"gap_slope_with_pressure_meV_per_GPa": -44.1, "gap_slope_with_log_volume_eV": 2.37, "least_direct_gap_slope_with_log_volume_eV": 2.37, "hydrostatic_bulk_modulus_GPa": 53.7}, "structure": {"cell": {"a": 12.982, "b": 10.108, "c": 6.636, "beta": 90.79}, "sites": [["Ca", "4e", 0, 0.0988, 0.25], ["Ca", "8f", 0.1214, 0.372, 0.9758], ["Al", "8f", 0.2038, 0.1241, 0.5891], ["As", "8f", 0.1115, 0.3294, 0.4763], ["As", "8f", 0.1544, 0.088, 0.9381]], "relaxed_in": "r²SCAN", "starting_structure": "a calculated one from the Materials Project"}, "ground_state": {"method": "r²SCAN", "program": "dft", "energy_above_hull_meV_per_atom": 0, "band_gap_eV": 1.44, "magnetic_order": "none"}, "notes_on_the_results": {"notes": ["With 2% less and more volume (steps of 0.02 in ln V), and the shape and atoms relaxed, the pressure changes by +1.12 and −1.03 GPa, which is a bulk modulus of 53.7 GPa. Each 1% of volume changes a by 0.30%, b by 0.25% and c by 0.45%, and the angles too.", "The r²SCAN gap changes by −47 meV when squeezed and by +47 meV when stretched, so dE/d ln V is 2.37 eV and dE/dP is −44.1 meV per GPa.", "The gap stays direct, so the least direct gap has nearly the same slope."]}, "run_times": {"this_property": ["r²SCAN relaxation in a fixed cell, 7 runs (18 atoms, 90 k-points): from 19 s (3 steps) to 29 s (4 steps) on 16 vCPUs, summing to 2.7 min.", "r²SCAN single point with band energies, 3 runs (18 atoms, 24 k-points, bands at 29 k-points): 9 to 11 s each on 16 vCPUs (AMD EPYC), summing to 29 s.", "Together these used 51 vCPU-minutes."]}}